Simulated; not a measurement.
{"formula": "NaCeSe4", "space_group": "P4/nbm", "property": "magnetic ground state among collinear orders", "method": {"name": "r²SCAN+rVV10", "program": "dft", "known_error": "On compounds of Ce, Yb and the actinides in our tests, it told rightly whether a magnet has a net moment or is an antiferromagnet in 29 of 41, and gave moments to 30 of 43 that have no magnetic order. Its competing phases and elements may have used any of our builds. Put on one zero, their energies agreed within 0.13 meV per atom in nine of ten, but about one magnetic run in fifty ended in another state."}, "notes": ["The moments are spins alone, and a site's is that within a sphere whose radius is about 0.4 of its atom's shortest bond.", "r²SCAN leaves the 4f electron of trivalent Ce at the Fermi level, which can make an insulator a metal. A partly filled 4f shell has several states in r²SCAN, and a calculation can end in one that is up to 0.1 eV per atom above the lowest.", "Beside the open 4f shell of trivalent Ce, Eu or Yb, the gap in r²SCAN+rVV10 usually opens at the 4f levels, and was 4 to 8 times too narrow in our tests on five oxides.", "The moment on Ce is the spin alone, without the orbital moment, which opposes the spin and is usually larger."], "caution": "Some of these results are doubtful; see the notes after them.", "values": {"magnetic_order": "ferromagnetic", "kind_of_order_is_decided_in_this_method": false, "net_moment_μB_per_formula_unit": 1.0, "magnetisation_T": 0.077, "site_moments_μB": {"Ce": 0.95}, "list_of_orders": null}, "structure": {"origin_choice": 2, "cell": {"a": 6.307, "c": 7.57}, "sites": [["Na", "2a", 0.25, 0.25, 0], ["Ce", "2b", 0.25, 0.25, 0.5], ["Se", "8m", 0.1156, 0.8844, 0.2592]], "relaxed_in": "r²SCAN+rVV10", "starting_structure": "a guess, made by putting other elements into another crystal's structure, and relaxing or resizing it with learned potentials"}, "ground_state": {"method": "r²SCAN+rVV10", "program": "dft", "energy_above_hull_meV_per_atom": 20}, "notes_on_the_results": {"notes": ["The magnetic order is undecided, since the states that were compared may fill their orbitals differently. The values are for the one that ends lowest.", "This is the lowest state found from nine collinear starts. Another order may be as low or lower, so the one that is given isn't established.", "The rougher runs and the final ones disagree by far more than their k-points explain, so they probably reached different fillings of the orbitals. So the differences from parallel spins in rougher runs aren't couplings of the spins, and the order is in doubt.", "Two rougher runs on one structure, from the same starting spins, ended 28 meV per atom apart, probably in different states of the electrons, so the differences between the crystal's magnetic orders are in doubt."]}}